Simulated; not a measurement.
{"formula": "Pb(VO)2(PO4)2", "space_group": "P2_1/c", "property": "band gap", "method": {"name": "HSE06, without phonons or spin–orbit coupling, but for the values that name the coupling", "program": "dft", "known_error": "In our tests on seven magnetic oxides of Ti or V, HSE06's gap was 0.9 to 2.2 eV wider than the measured one."}, "notes": ["Whether the gap is direct is judged in the zone of the magnetic cell, which is twice as large as the crystal's primitive cell and folds its bands.", "Excitations within a partly filled d shell can absorb light far below this gap.", "That is with the moments along c, and is only an estimate, since a magnet's band edges may be other states in the two methods.", "The remaining notes are on the crystal's structure and ground state.", "r²SCAN+U can choose the wrong magnetic order, or give one to a crystal that really has none.", "A U can give moments to a compound with one d electron that really has none, as it does the metal SrVO₃, and VO₂, whose ions really pair."], "structure": {"cell": {"a": 5.223, "b": 8.69, "c": 16.687, "beta": 90.9}, "sites": [["Pb", "4e", 0.0463, 0.1994, 0.1814], ["V", "4e", 0.1446, 0.6667, 0.5674], ["V", "4e", 0.4575, 0.0372, 0.3471], ["P", "4e", 0.3566, 0.2155, 0.5199], ["P", "4e", 0.3706, 0.0864, 0.8241], ["O", "4e", 0.1075, 0.1853, 0.0232], ["O", "4e", 0.1398, 0.0558, 0.8782], ["O", "4e", 0.1845, 0.6731, 0.1132], ["O", "4e", 0.2108, 0.5549, 0.8115], ["O", "4e", 0.322, 0.5128, 0.2493], ["O", "4e", 0.3372, 0.0998, 0.4521], ["O", "4e", 0.3569, 0.1379, 0.6039], ["O", "4e", 0.3741, 0.5385, 0.6358], ["O", "4e", 0.3742, 0.2433, 0.2989], ["O", "4e", 0.4048, 0.6839, 0.4865]], "relaxed_in": "r²SCAN+U (U = 1 eV on V)", "starting_structure": "a measured one from the Crystallography Open Database"}, "values": {"band_gap_eV": 3.76, "gap_type": "indirect, but nearly direct", "least_direct_gap_eV": 3.77, "band_gap_with_spin_orbit_eV": 3.7, "sizes_of_the_largest_moments_within_atomic_spheres_μB": {"V": 0.72}}, "ground_state": {"method": "r²SCAN+U", "program": "dft", "energy_above_hull_meV_per_atom": 0, "band_gap_eV": 2.15, "band_gap_with_spin_orbit_eV": 2.08, "magnetic_order": "antiferromagnetic"}, "notes_on_the_results": {"notes": ["The gap with spin–orbit coupling is HSE06's, less the 0.06 eV that the coupling takes from the gap in r²SCAN+U on this structure."]}, "run_times": {"this_property": ["HSE06 single point with band energies (120 atoms, 4 k-points, bands at 1 k-point, spin-polarised): 2.6 min on 32 vCPUs (AMD EPYC)."]}}